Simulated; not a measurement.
{"film": "amorphous silicon oxycarbide with 9% C and no H", "gas": "He", "method": "Plane-wave PAW DFT in VASP 6.6.1, at Γ, in fixed periodic cells with one neutral molecule or atom of the gas. The learned potential PET-MAD-S 1.6, with D3, proposed the sites and paths, and chose the optimiser's steps. Any structure here was then relaxed on r²SCAN+rVV10's own forces, with a cutoff of 400 eV and VASP's standard PAW datasets for most non-metals. Those settings also gave the vibrations, and leave multiple bonds such as N₂'s about 1% too long. Energies are single points at those structures, with more accurate datasets and a cutoff of 600 eV, in r²SCAN+rVV10, rev-vdW-DF2, PBE0-D3(BJ) and r²SCAN. The last lacks long-range dispersion, and any of them may prefer another site or path than the first's. Spin is assumed to be absent. Energies have no zero-point or thermal term, unless they say so.", "cells": "The film is modelled by 5 periodic cells, with no surface, which were chosen from 12 for a low energy and a wide gap. Each was built from chosen groups, with no dangling bond, by Wooten, Winer and Weaire's bond switching on our own rough springs, at a chosen 2.3 g/cm³, so its chemistry is assumed, and a deposited film has more defects. The learned potential PET-MAD-S 1.6 then relaxed each, with or without a brief anneal, and kept whichever of 50 or more local disturbances lowered it, and r²SCAN+rVV10 relaxed it to zero stress. This case tried 5 of them, with their atoms relaxed again in VASP.", "check_against_measurements": "This case has no verdict of its own. r²SCAN+rVV10's medians, with zero-point energy, were compared with measurements by marks that were set beforehand. For He, Ne, H₂, O₂, Ar and N₂ in plain, melt-quenched amorphous SiO₂ they're 0.07 eV from silica glass's heats of solution on average, and five bind too strongly. That passes the mark of 0.1 eV, but is 64% of their mean size, so it shows little more than that they're small. SiO₂ of ordinary density that was built by bond switching does the same.", "known_errors": "These are in r²SCAN+rVV10, with percentages of the values' mean size. A case's cells scatter by 0.12 eV (33%) on average, as a standard deviation, so a median of five is itself rough. In cells of 22 films, nearly all of light elements, eight k-points, relaxing at the final settings, or single points in a second code (our DFT code) each moved the value by at most 0.006 eV (under 2%) on average, as did eight copies of the cell with one molecule, in the learned potential. A harder search from another seed found a site more than 0.05 eV lower in 1 of 30 cells, by 0.38 eV (57% of that one).", "film_alone": {"atoms_in_a_cell": {"Si": 42, "C": 10, "O": 64}, "density_g_per_cm3": 2.39, "median_gap_at_Γ_eV": {"r²SCAN+rVV10": 5.06, "rev-vdW-DF2": 4.44, "PBE0-D3(BJ)": 6.71, "r²SCAN": 5.12}}, "definitions": "A cell's energy of solution is that of moving one molecule or atom from the vacuum to the lowest site found in that cell, and is negative where it binds. The gas has to stay whole, with no new covalent bond, though it may bind to a metal's ion, and H₂O, NH₃, HF and H₂ to any cation. The potential relaxed it from dozens of starts in each cell, and r²SCAN+rVV10 from the lowest few of those. A real film also has rare sites that cells so small lack, which could hold the first of a gas more tightly. The gas's vibrations are harmonic, with the film held. One whose force constant is negative or under 0.05 eV/Å² is listed as soft, and is raised to that wherever it's used. The film's strain energy is that of its atoms as they stand, with the gas taken away, minus the relaxed film's. Two of the film's atoms count as bonded up to 0.33 Å beyond their covalent radii's sum, but not a metal to a metal, Si or Ge, nor two cations that only share an edge. A bond is listed as broken or made only if their distance also changes by more than 0.5 Å.", "cells_with_a_value": 5, "median_energy_of_solution_eV": {"r²SCAN+rVV10": -0.04, "rev-vdW-DF2": -0.05, "PBE0-D3(BJ)": -0.05, "r²SCAN": 0.0}, "methods_with_dispersion_agree": {"on_the_sign": true, "spread_eV": 0.01}, "r²SCAN+rVV10's_median_with_the_gas's_zero-point_energy_eV": -0.02, "by_cell": {"cell 1": {"energy_above_the_free_gas_eV": {"r²SCAN+rVV10": -0.05, "rev-vdW-DF2": -0.05, "PBE0-D3(BJ)": -0.05, "r²SCAN": 0.0}, "r²SCAN+rVV10": {"zero-point_energy_above_the_free_gas's_eV": 0.02, "gas's_wavenumbers_per_cm": ["soft", 90, 120], "nearest_contacts_Å": "He···O 2.98, He···O 3.07, He···O 3.07, He···O 3.08, He···O 3.17, He···O 3.20", "gas's_Bader_charge": -0.01, "from_its_centre_to_the_untouched_film's_nearest_atom_Å": 2.97, "film's_largest_move_Å": "O 0.01", "film's_strain_energy_eV": 0.0, "film's_bonds_changed": "none", "film's_atoms_within_4_Å_of_that_centre": "O 1.85 -1.90 1.36; O -2.35 -1.42 1.36; O -1.33 2.69 0.61; O 2.82 1.02 0.69; O 0.37 -2.86 -1.33; O 1.20 2.97 -0.04; O 1.10 -0.08 3.02; O 2.54 -1.54 -1.30; Si 0.12 3.17 1.13; Si 1.13 -1.66 2.76; O 0.59 2.38 2.42; O -0.35 -2.24 2.75; Si 2.96 -2.07 0.20; Si 0.32 1.24 3.49; Si 2.71 2.60 0.29; Si 1.67 -2.54 -2.25; O -1.28 0.94 3.52; Si -1.92 -2.01 2.81"}}, "cell 2": {"energy_above_the_free_gas_eV": {"r²SCAN+rVV10": -0.04, "rev-vdW-DF2": -0.05, "PBE0-D3(BJ)": -0.04, "r²SCAN": 0.0}, "r²SCAN+rVV10": {"zero-point_energy_above_the_free_gas's_eV": 0.02, "gas's_wavenumbers_per_cm": ["soft", 80, 110], "nearest_contacts_Å": "He···O 3.03, He···O 3.04, He···O 3.04, He···O 3.10, He···O 3.28, He···Si 3.35", "gas's_Bader_charge": -0.01, "from_its_centre_to_the_untouched_film's_nearest_atom_Å": 3.03, "film's_largest_move_Å": "O 0.02", "film's_strain_energy_eV": 0.0, "film's_bonds_changed": "none", "film's_atoms_within_4_Å_of_that_centre": "O -1.94 1.86 -1.39; O -1.61 -2.13 -1.44; O 1.04 1.41 2.48; O 1.83 -1.54 -1.96; O 1.50 2.90 0.29; Si 0.70 2.80 1.71; O -0.89 3.06 1.41; O 2.25 -2.78 0.32; Si -1.06 -3.41 -0.66; O -1.08 -3.34 0.95; Si 1.87 -2.99 -1.24; O -3.29 -0.34 -1.76; Si 1.98 2.93 -1.27; O 3.04 1.71 -1.47; O 0.42 -3.67 -1.21; Si -3.43 1.21 -1.53; Si -1.27 2.68 -2.65"}}, "cell 3": {"energy_above_the_free_gas_eV": {"r²SCAN+rVV10": -0.04, "rev-vdW-DF2": -0.06, "PBE0-D3(BJ)": -0.05, "r²SCAN": 0.0}, "r²SCAN+rVV10": {"zero-point_energy_above_the_free_gas's_eV": 0.02, "gas's_wavenumbers_per_cm": [60, 100, 130], "nearest_contacts_Å": "He···O 2.94, He···O 2.94, He···O 3.02, He···O 3.08, He···O 3.09, He···O 3.15", "gas's_Bader_charge": -0.01, "from_its_centre_to_the_untouched_film's_nearest_atom_Å": 2.94, "film's_largest_move_Å": "O 0.00", "film's_strain_energy_eV": 0.0, "film's_bonds_changed": "none", "film's_atoms_within_4_Å_of_that_centre": "O 2.00 -0.44 -2.12; O -1.23 -0.27 2.66; O 1.70 2.26 1.05; O 1.61 2.09 -1.59; O -2.56 -0.18 -1.72; O -0.60 1.67 -2.60; O 0.81 -1.91 2.49; O -0.39 -1.22 -3.00; O 1.20 0.53 3.06; Si 0.19 -0.67 3.34; O -2.43 2.43 0.64; Si 1.94 3.05 -0.33; O -0.79 -3.38 1.08; Si 1.66 2.00 2.64; Si 1.15 -0.87 -3.45; Si -1.91 -0.66 -3.16; Si 0.92 2.02 -3.06; O -1.22 3.63 -1.07"}}, "cell 4": {"energy_above_the_free_gas_eV": {"r²SCAN+rVV10": -0.04, "rev-vdW-DF2": -0.05, "PBE0-D3(BJ)": -0.05, "r²SCAN": 0.0}, "r²SCAN+rVV10": {"zero-point_energy_above_the_free_gas's_eV": 0.01, "gas's_wavenumbers_per_cm": ["soft", 70, 110], "nearest_contacts_Å": "He···O 2.98, He···O 2.98, He···O 3.20, He···O 3.29, He···Si 3.47, He···O 3.49", "gas's_Bader_charge": -0.01, "from_its_centre_to_the_untouched_film's_nearest_atom_Å": 2.97, "film's_largest_move_Å": "O 0.01", "film's_strain_energy_eV": 0.0, "film's_bonds_changed": "none", "film's_atoms_within_4_Å_of_that_centre": "O -1.77 1.80 -1.58; O 0.21 2.95 -0.37; O -1.92 -0.64 -2.47; O -1.81 -1.71 2.15; Si -2.82 0.63 -1.92; O 1.17 2.68 1.90; Si -0.95 3.15 -1.46; O 2.22 1.28 -2.54; O -2.61 2.49 0.87; O 0.97 -2.12 2.90; O 3.52 1.29 -0.12; Si -0.54 -2.67 2.59; O -3.69 0.46 -0.56; O 2.39 -1.24 -2.74; O 0.42 -0.33 -3.94"}}, "cell 5": {"energy_above_the_free_gas_eV": {"r²SCAN+rVV10": -0.04, "rev-vdW-DF2": -0.06, "PBE0-D3(BJ)": -0.05, "r²SCAN": 0.0}, "r²SCAN+rVV10": {"zero-point_energy_above_the_free_gas's_eV": 0.02, "gas's_wavenumbers_per_cm": [70, 90, 120], "nearest_contacts_Å": "He···O 3.01, He···O 3.03, He···O 3.04, He···O 3.07, He···O 3.11, He···O 3.18", "gas's_Bader_charge": -0.01, "from_its_centre_to_the_untouched_film's_nearest_atom_Å": 3.01, "film's_largest_move_Å": "O 0.02", "film's_strain_energy_eV": 0.0, "film's_bonds_changed": "none", "film's_atoms_within_4_Å_of_that_centre": "O 2.39 0.32 -1.80; O -2.90 0.76 0.44; O 2.05 2.24 0.11; O 0.27 -0.16 -3.06; O -0.91 2.14 -2.06; O -0.76 -2.85 1.20; O -1.09 3.03 0.45; O 2.18 -2.76 -0.43; O -2.91 -2.03 -0.15; Si 2.96 1.65 -1.11; Si -0.46 1.28 -3.36; Si -0.78 3.44 -1.08; Si 1.89 -0.41 -3.17; O -3.23 -0.28 -2.03; O -1.94 -2.35 -2.56; Si -3.87 0.56 -0.82"}}}, "run_times": ["r²SCAN+rVV10 relaxation and vibrations of the free gas, in VASP (1 atoms): 45 s on 16 vCPUs (AMD EPYC).", "single points in r²SCAN+rVV10, then rev-vdW-DF2, then r²SCAN, then PBE0-D3(BJ), in VASP, 16 runs (1 to 117 atoms): 185 to 1,708 s each on 16 vCPUs (AMD EPYC, Intel Xeon).", "r²SCAN+rVV10 relaxation of the film alone, in VASP, 6 runs (116 atoms): 166 to 425 s each on 16 vCPUs (AMD EPYC, Intel Xeon).", "the search for sites and paths with the learned potential PET-MAD-S 1.6, 5 runs (117 atoms): 453 to 1,308 s each on 16 vCPUs (AMD EPYC, Intel Xeon).", "r²SCAN+rVV10 relaxation of the gas at a site, in VASP, 20 runs (117 atoms): 199 to 1,416 s each on 16 vCPUs (AMD EPYC, Intel Xeon).", "r²SCAN+rVV10 search for the saddle at a top, in VASP, 16 runs (117 atoms): 271 to 1,598 s each on 16 vCPUs (AMD EPYC, Intel Xeon).", "r²SCAN+rVV10 relaxations from both sides of the highest top, in VASP, 5 runs (117 atoms): 675 to 1,817 s each on 16 vCPUs (AMD EPYC, Intel Xeon).", "single points in r²SCAN+rVV10, in VASP, 10 runs (116 atoms): 274 to 555 s each on 16 vCPUs (AMD EPYC, Intel Xeon).", "r²SCAN+rVV10 vibrations of the gas in the held film, in VASP, 10 runs (117 atoms): 280 to 591 s each on 16 vCPUs (AMD EPYC, Intel Xeon)."]}